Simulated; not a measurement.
{"formula": "Sc8SiSe4S3", "space_group": "R-3m", "property": "band gap", "method": {"name": "HSE06, without phonons or spin–orbit coupling", "program": "dft", "known_error": "In our tests HSE06 closed several narrow gaps, of up to 0.3 eV, and an optical one of 0.75 eV. A zero can also be false where the real crystal has a lower symmetry."}, "notes": ["The calculation keeps the crystal's symmetry, so it could miss a gap that needs orbitals or charges to order, or atoms to pair."], "values": {"band_gap_eV": 0.0}, "structure": {"cell": {"a": 7.562, "c": 18.803}, "sites": [["Sc", "6c", 0, 0, 0.2589], ["Sc", "18h", 0.1655, 0.8345, 0.0757], ["Si", "3a", 0, 0, 0], ["Se", "3b", 0, 0, 0.5], ["Se", "9d", 0.5, 0, 0.5], ["S", "9e", 0.5, 0, 0]], "relaxed_in": "r²SCAN", "starting_structure": "a calculated one from the Alexandria database"}, "ground_state": {"method": "r²SCAN", "program": "dft", "energy_above_hull_meV_per_atom": 22, "band_gap_eV": 0.0, "magnetic_order": "none"}, "run_times": {"this_property": ["HSE06 single point with band energies (16 atoms, 4×4×4 k-mesh, bands at 6 k-points): 60 s on 16 vCPUs (AMD EPYC)."]}}